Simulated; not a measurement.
{"formula": "BaPdH4", "space_group": "Cmcm", "property": "plasma frequency and Fermi velocity", "method": {"name": "r²SCAN", "program": "The DFT code and BoltzTraP2 26.3.1", "known_error": "In our tests on 28 metals, its plasma frequencies missed the measured ones by 13% in the median and were mostly too high, most of all in the magnets Fe and FeSn, at 1.7 and 2.6 times the measured."}, "notes": ["BoltzTraP2 interpolated the bands from 622 irreducible k-points. The sums over the Fermi surface are at 300 K, without spin–orbit coupling. The plasma frequency is Drude's, unscreened. All electrons are taken to have one mean free path λ, which isn't calculated. Correlations that make electrons heavier are left out."], "values": {"plasma_frequency_eV": 3.66, "rms_fermi_velocity_1e5_m_per_s": 5.1, "resistivity_times_mean_free_path_1e-16_ohm_m2": 20.8, "lowest_plasma_frequency_eV": 2.08, "highest_plasma_frequency_eV": 5.01, "resistivity_times_mean_free_path_along_best_axis_1e-16_ohm_m2": 14.2, "resistivity_times_mean_free_path_along_worst_axis_1e-16_ohm_m2": 48.2}, "structure": {"cell": {"a": 3.989, "b": 13.252, "c": 5.598}, "sites": [["Ba", "4c", 0, 0.367, 0.25], ["Pd", "4c", 0, 0.0896, 0.25], ["H", "4a", 0, 0, 0], ["H", "4c", 0, 0.5854, 0.25], ["H", "8f", 0, 0.1807, 0.0367]], "relaxed_in": "r²SCAN", "starting_structure": "a calculated one, made by putting other elements into a structure from the Materials Project or the Crystallography Open Database and relaxing it with the learned potential PET-OMat"}, "ground_state": {"method": "r²SCAN", "program": "dft", "energy_above_hull_meV_per_atom": 44, "magnetic_order": "none"}, "notes_on_the_results": {"notes": ["The plasma frequency is 5.01 eV along a, 3.26 along c and 2.08 along b, with a root mean square of 3.66. On their own k-mesh, these sums have 0.24 states per eV and atom at the Fermi level.", "The resistivity times λ is 14.2 × 10⁻¹⁶ Ω m² along a, 18.9 along c and 48.2 along b, with a harmonic mean of 20.8."]}, "run_times": {"this_property": ["r²SCAN single point with band energies, 5 runs (12 atoms, 320 k-points): from 4 s (bands at 240 k-points) to 14 s (bands at 320 k-points) on 16 vCPUs, summing to 40 s.", "BoltzTraP2, band interpolation and Boltzmann transport, 3 runs (12 atoms, 4 bands): from 3 s (99 irreducible k-points) to 4 s (622 irreducible k-points) on 4 vCPUs (AMD EPYC), summing to 10 s.", "Together these used 11 vCPU-minutes."]}}